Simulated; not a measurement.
{"formula": "Ba2SnF8", "space_group": "C2/m", "property": "large polarons", "method": {"name": "r²SCAN, by Fröhlich's model and Feynman's solution of it, from the band masses, the Born charges and the vibrations at Γ", "program": "dft", "known_error": "In our tests on six simple semiconductors and halides, the electrons' coupling lay within 20% of the value that follows from measurements in five (listed by Devreese, arXiv:cond-mat/0004497) and was half of it in CuCl (whose measured phonon we took from memory), and holes, edges of d or f bands and compounds of Pb, Bi or Po weren't tested."}, "notes": ["Spin–orbit coupling is left out. Where an edge is made of the levels of Sn, other than s levels, it can change that carrier's mass severalfold, and the other values change with the mass.", "Masses are in electron masses, at the polar phonons' energy from each band edge, and α is the Fröhlich coupling. The model leaves out short-range forces, which can trap a carrier whatever its α.", "Here k is in the reciprocal vectors of the cell that is given.", "The remaining notes are on the crystal's structure and ground state.", "The gap of a halide in r²SCAN is typically 25 to 35% too narrow, by our tests."], "caution": "Some of these results are doubtful; see the notes after them.", "values": {"electron_frohlich_coupling": 5.42, "electron_polaron_binding_meV": 219, "electron_polaron_mass_m_e": null, "hole_frohlich_coupling": 16.7, "hole_polaron_binding_meV": null, "hole_polaron_mass_m_e": null, "mean_longitudinal_polar_phonon_meV": 37}, "structure": {"cell": {"a": 10.735, "b": 8.048, "c": 4.952, "beta": 109.13}, "sites": [["Ba", "4i", 0.3363, 0, 0.6409], ["Sn", "2a", 0, 0, 0], ["F", "4i", 0.1121, 0, 0.7611], ["F", "4i", 0.4111, 0, 0.1928], ["F", "8j", 0.1197, 0.1707, 0.2442]], "relaxed_in": "r²SCAN", "starting_structure": "a calculated one from the Alexandria database"}, "ground_state": {"method": "r²SCAN", "program": "dft", "energy_above_hull_meV_per_atom": 35, "magnetic_order": "none"}, "notes_on_the_results": {"notes": ["ε∞ is 2.14 and ε₀ is 6.46, and 1/ε∞ − 1/ε₀, as a mean over directions, is 0.313. The longitudinal polar modes that screen most lie between 17 and 75 meV. One mean stands for them only roughly.", "Electrons, at Γ: the conductivity mass is 0.76, and α uses ⟨√m⟩² = 0.77. Summed over the polar modes, α is 5.42, and with a mean phonon of 37 meV the length √(ħ/2mω) is 11.5 Å. The polaron is bound by 219 meV, and its mass is 4.0. With the band's anisotropy, the coupling is taken to add to the polaron's mass as α = 5.57 would in a round band. The polaron's mass counts as no value, since at so strong a coupling it rises steeply with any error in α, and the carrier may trap itself.", "Holes, at the zone-boundary point k = (0.5, 0.5, 0): the conductivity mass is 2.5, and α uses ⟨√m⟩² = 7.3. Summed over the polar modes, α is 16.74, and with a mean phonon of 37 meV the length √(ħ/2mω) is 3.8 Å. The polaron is bound by 1200 meV, and its mass is 26000. With the band's anisotropy, the coupling is taken to add to the polaron's mass as α = 27.49 would in a round band. By direction and band, the masses run from about 0.99 to 110 or more, so one mass stands for them only roughly. The polaron's binding and mass count as no value, since so strongly coupled a carrier may well trap itself and hop, which a large polaron's model doesn't describe."]}, "run_times": {"this_property": ["r²SCAN DFPT Γ-point phonons, permittivity and Born charges with their ground state (11 atoms, 60 k-points, further k-points of its own for the field's response): 26 s on 16 vCPUs (AMD EPYC).", "r²SCAN single point with band energies, 2 runs (11 atoms, 60 k-points): 7 s (bands at 189 k-points) and 8 s (bands at 105 k-points) on 16 vCPUs (AMD EPYC).", "Together these used 11 vCPU-minutes."]}}